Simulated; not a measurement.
{"property": "binding energies and charge levels of a defect pair", "host": "monoclinic HfO₂", "formula": "HfO2", "space_group": "P2_1/c", "defect": "Ti on a site of Hf next to an interstitial O", "symbol": "Ti_Hf–O_i", "method": "The defects' values and the gaps are calculated by DFT, and not measured. The main ones are the hybrid HSE06's, with PBE0's and r²SCAN's beside them where those were obtained. The program is the DFT code, a plane-wave PAW code, at 420 eV, with one mean-value k-point in each supercell. In every functional the cell is held at r²SCAN's lattice, and the host's sites and the distances between them are r²SCAN's. At each charge r²SCAN relaxed many starts in the small cell (sites, bonds made or broken, spins and random moves), and the best of those in the main cell. HSE06 then relaxed the best few at the charges that might be stable, with further starts where a carrier might settle on one atom. PBE0, whose gap is wider, relaxed HSE06's lowest states again. Charged cells have Kumagai and Oba's correction (Phys. Rev. B 89, 195205), by our own code, with the static permittivity. Band edges are the perfect crystal's in the same functional, a hybrid's from a coarse mesh plus r²SCAN's change to a fine one, and they aren't shifted to the measured gap. As a check of the size, r²SCAN's lowest structures were relaxed again in the large cell. There is no spin–orbit coupling, dispersion term or vibrational energy. Each run's spin is collinear and fixed. Open shells with no net spin were tried only on dangling bonds in a covalent crystal, or where some moments had turned over by themselves. Holes on separate anions were mostly tried only with parallel spins, so their net spin is undecided.", "known_error": "Against 60 measured levels of pairs, most of them in Si and none a deep one in an oxide, this method's HSE06 missed by 0.09 eV on average and by at most 0.42, so close levels or spins may be in the wrong order, and 14 of the 60 came out metastable or at or beyond a band's edge. Against 18 measured binding energies HSE06 missed by 0.21 eV on average and by at most 0.74, nearly always binding too strongly. Other functionals' values weren't checked against measurements. Levels in wide-gap oxides and nitrides are probably less sure, since they move with the share of exact exchange. The large cell moved about 95% of r²SCAN's levels and bindings by 0.09 eV or less, though it tends to move a layered host's further. Searching 61 defects again, with three times the random moves, found a lower state in HSE06 for 5 of them, by 0.2 to 0.5 eV, and at 7 of 183 stable charges.", "definitions": "The two parts are nearest neighbours of their kinds of site, and an interstitial lies beside its partner or on an atom beside it. A binding energy is the separate parts' energy less the pair's, so it's positive where they attract. At a fixed charge the parts share it in the cheapest way that their counted states allow, which may leave a hole (h⁺) or an electron (e⁻) to the crystal. At a given Fermi level each has its own stable charge, and electrons come and go at that level. A neutral defect is the lowest of its neutral state and its charged ones with their carriers given to the crystal, at the band's edge or self-trapped. Each charge has the lowest sites, shape and spin that were found for it, so a level may join states on unlike sites. Levels are thermodynamic. Stable charges, structures and unlabelled values are HSE06's. A level at or just beyond an edge is of a localised state, and may lie inside the real gap, above all where HSE06's is too narrow. Another functional's values are for the same charges, from its own valence band, and may lie outside its own gap. They're left out where no such state was obtained in it, or its lowest isn't counted. A state isn't counted if a carrier has over 30% of its weight spread on the far half of the atoms, so shallow, hydrogen-like levels are missing, and such a donor or acceptor shows as charged across the gap. Nor is one in which the host breaks down at an extreme charge, by joining its anions with more holes than the parts bring or by further atoms leaving their sites, though most that have a milder charge's shape do count, as do most pairs with v_O at +2. Such states weren't searched in full. A state's energy is its cell's less the perfect cell's, with its electrons exchanged at the valence band's top and no reservoir for its atoms. Its nearest atoms are in Å from its middle. An atom's moment is the spin in its share of the cell, which can be a neighbour's dangling bond's. A small v is a vacancy.", "band_gap_eV": {"HSE06": 5.69, "PBE0": 6.45, "r2SCAN": 4.59}, "binding_energies": {"at_fixed_charge": [{"reaction": "Ti_Hf(0) + O_i(+2) → Ti_Hf–O_i(+2)", "binding_eV": {"HSE06": 0.45, "PBE0": 0.46, "r2SCAN": 0.44, "r2SCAN_in_the_large_cell": 0.43}}, {"reaction": "Ti_Hf(0) + O_i(+1) → Ti_Hf–O_i(+1)", "binding_eV": {"HSE06": 0.34, "PBE0": 0.34, "r2SCAN": 0.31, "r2SCAN_in_the_large_cell": 0.3}}, {"reaction": "Ti_Hf(0) + O_i(0) → Ti_Hf–O_i(0)", "binding_eV": {"HSE06": 0.05, "PBE0": 0.06, "r2SCAN": 0.07, "r2SCAN_in_the_large_cell": 0.07}}, {"reaction": "Ti_Hf(0) + O_i(-2) → Ti_Hf–O_i(-2)", "binding_eV": {"HSE06": 0.28, "PBE0": 0.29, "r2SCAN": 0.27, "r2SCAN_in_the_large_cell": 0.27}}, {"reaction": "Ti_Hf(-1) + O_i(-2) → Ti_Hf–O_i(-3)", "binding_eV": {"HSE06": -0.06, "PBE0": -0.06, "r2SCAN": -0.04, "r2SCAN_in_the_large_cell": -0.03}}, {"reaction": "Ti_Hf(-2) + O_i(-2) → Ti_Hf–O_i(-4)", "binding_eV": {"HSE06": -0.3, "PBE0": -0.3, "r2SCAN": -0.28, "r2SCAN_in_the_large_cell": -0.31}}], "by_fermi_level_in_HSE06": [{"fermi_level": "the host's own trapped hole's", "reaction": "Ti_Hf(+1) + O_i(+2) + e⁻ → Ti_Hf–O_i(+2)", "binding_eV": {"HSE06": 0.25}}, {"fermi_level": "mid-gap", "reaction": "Ti_Hf(0) + O_i(-2) → Ti_Hf–O_i(-2)", "binding_eV": {"HSE06": 0.28}}, {"fermi_level": "the conduction band's bottom", "reaction": "Ti_Hf(-2) + O_i(-2) → Ti_Hf–O_i(-4)", "binding_eV": {"HSE06": -0.3}}], "between_neutral_defects_in_HSE06": {"binding_eV": {"HSE06": 0.05}, "with_their_carriers_in_the_crystal": []}}, "stable_charges_in_HSE06": [2, 1, 0, -2, -3, -4], "charge_transition_levels": [{"transition": "(+2/+1)", "above_valence_band_eV": {"HSE06": 1.01, "PBE0": 1.4, "r2SCAN": 0.12, "r2SCAN_in_the_large_cell": 0.12}, "below_conduction_band_in_HSE06_eV": 4.68}, {"transition": "(+1/0)", "above_valence_band_eV": {"HSE06": 1.19, "PBE0": 1.57, "r2SCAN": 0.54, "r2SCAN_in_the_large_cell": 0.54}, "below_conduction_band_in_HSE06_eV": 4.49}, {"transition": "(0/-2)", "above_valence_band_eV": {"HSE06": 2.37, "PBE0": 2.75, "r2SCAN": 1.56, "r2SCAN_in_the_large_cell": 1.56}, "below_conduction_band_in_HSE06_eV": 3.32}, {"transition": "(-2/-3)", "above_valence_band_eV": {"HSE06": 4.08, "PBE0": 4.46, "r2SCAN": 3.64, "r2SCAN_in_the_large_cell": 3.63}, "below_conduction_band_in_HSE06_eV": 1.6}, {"transition": "(-3/-4)", "above_valence_band_eV": {"HSE06": 5.55, "PBE0": 5.95, "r2SCAN": 4.7, "r2SCAN_in_the_large_cell": 4.73}, "below_conduction_band_in_HSE06_eV": 0.14}], "levels_of_metastable_charges_between": [{"transition": "(0/-1)", "above_valence_band_eV": {"HSE06": 2.69, "r2SCAN": 1.78}, "below_conduction_band_in_HSE06_eV": 3.0}, {"transition": "(-1/-2)", "above_valence_band_eV": {"HSE06": 2.05, "r2SCAN": 1.33}, "below_conduction_band_in_HSE06_eV": 3.64}], "parts_alone": {"Ti_Hf": {"stable_charges_in_HSE06": [1, 0, -1, -2], "charge_transition_levels": [{"transition": "(+1/0)", "above_valence_band_eV": {"HSE06": 0.31, "PBE0": 0.69}, "below_conduction_band_in_HSE06_eV": 5.38}, {"transition": "(0/-1)", "above_valence_band_eV": {"HSE06": 3.74, "PBE0": 4.12, "r2SCAN": 3.33, "r2SCAN_in_the_large_cell": 3.33}, "below_conduction_band_in_HSE06_eV": 1.95}, {"transition": "(-1/-2)", "above_valence_band_eV": {"HSE06": 5.31, "PBE0": 5.71, "r2SCAN": 4.45, "r2SCAN_in_the_large_cell": 4.45}, "below_conduction_band_in_HSE06_eV": 0.38}]}, "O_i": {"stable_charges_in_HSE06": [2, 1, 0, -2], "charge_transition_levels": [{"transition": "(+2/+1)", "above_valence_band_eV": {"HSE06": 0.89, "PBE0": 1.28, "r2SCAN": -0.01, "r2SCAN_in_the_large_cell": -0.01}, "below_conduction_band_in_HSE06_eV": 4.79}, {"transition": "(+1/0)", "above_valence_band_eV": {"HSE06": 0.91, "PBE0": 1.28, "r2SCAN": 0.31, "r2SCAN_in_the_large_cell": 0.32}, "below_conduction_band_in_HSE06_eV": 4.78}, {"transition": "(0/-2)", "above_valence_band_eV": {"HSE06": 2.48, "PBE0": 2.87, "r2SCAN": 1.65, "r2SCAN_in_the_large_cell": 1.66}, "below_conduction_band_in_HSE06_eV": 3.2}], "levels_of_metastable_charges_between": [{"transition": "(0/-1)", "above_valence_band_eV": {"HSE06": 2.88, "PBE0": 3.26, "r2SCAN": 1.93, "r2SCAN_in_the_large_cell": 1.95}, "below_conduction_band_in_HSE06_eV": 2.81}, {"transition": "(-1/-2)", "above_valence_band_eV": {"HSE06": 2.09, "PBE0": 2.47, "r2SCAN": 1.38, "r2SCAN_in_the_large_cell": 1.37}, "below_conduction_band_in_HSE06_eV": 3.6}]}}, "states": [{"method": "HSE06", "charge": 2, "stable_for_fermi_levels_eV": [0.0, 1.01], "net_spin_μB": 0, "structure": "One Ti lies 0.34 Å from a 7-fold site of Hf, with 8 O at 1.90 to 2.23 Å. One O lies between the sites, with 2 O at 1.42 to 1.43 Å, 1 Ti at 2.22 Å and 1 Hf at 2.70 Å. Those two atoms are 2.22 Å apart.", "energy_eV": {"HSE06": 12659.36}, "of_which_Kumagai_Oba_correction_eV": 0.222, "nearest_atoms": ["Ti 0.95 -0.03 -0.56", "O -0.95 0.03 0.56", "O -0.65 1.35 0.15", "O -0.97 -0.85 -0.56", "O 2.24 1.10 -1.39", "O 1.70 -1.45 -1.64", "O 1.34 -1.40 0.86", "O -0.01 0.63 -2.26", "O 1.68 1.06 1.10", "O -0.99 0.76 2.90", "O -1.55 -1.96 1.89", "Hf -2.68 -0.39 2.60", "O -3.36 1.10 1.18"], "next_state_found": {"method": "HSE06", "higher_by_eV": {"HSE06": 0.14}, "net_spin_μB": 0, "structure": "One O lies between the sites, with 2 O at 1.42 Å, 2 Hf at 2.41 to 2.44 Å and 1 Ti at 2.71 Å. One Ti lies 0.34 Å from a 7-fold site of Hf, with 8 O at 1.85 to 2.71 Å. Those two atoms are 2.71 Å apart."}}, {"method": "HSE06", "charge": 1, "stable_for_fermi_levels_eV": [1.01, 1.19], "net_spin_μB": 1, "structure": "One O lies between the sites, with 1 O at 1.34 Å and 3 Hf at 2.17 to 2.75 Å. One Ti lies on a 7-fold site of Hf, with 7 O at 1.87 to 2.28 Å. Those two atoms are 2.95 Å apart. Its largest moments, in μB, are 0.55 on O, 0.22 on O and 0.15 on O.", "energy_eV": {"HSE06": 12660.367}, "of_which_Kumagai_Oba_correction_eV": 0.016, "nearest_atoms": ["O -0.72 1.23 -0.38", "Ti 0.72 -1.23 0.38", "O -0.95 0.01 0.13", "O -0.56 -2.43 1.04", "O 2.11 -2.18 -0.57", "O 1.20 0.29 1.68", "O 1.72 -2.13 1.95", "O -0.17 -1.72 -1.43", "Hf -2.45 1.66 0.86", "O -0.74 2.79 1.22", "O 1.68 0.42 -0.87", "O -0.69 0.73 -2.65", "O -0.21 3.45 -1.53", "Hf 0.96 1.91 -2.25", "Hf -1.92 -0.72 -1.91", "O -3.34 0.48 -0.83", "O -3.05 3.05 -0.61"], "next_state_found": {"method": "HSE06", "higher_by_eV": {"HSE06": 0.1}, "net_spin_μB": 1, "structure": "One O lies between the sites, with 1 O at 1.35 Å, 1 Ti at 2.02 Å and 2 Hf at 2.76 to 2.83 Å. One Ti lies on a 7-fold site of Hf, with 8 O at 1.95 to 2.38 Å. Those two atoms are 2.02 Å apart. Its largest moments, in μB, are 0.51 on O, 0.26 on O and 0.18 on O."}}, {"method": "HSE06", "charge": 0, "stable_for_fermi_levels_eV": [1.19, 2.37], "net_spin_μB": 0, "structure": "One Ti lies on a 7-fold site of Hf, with 7 O at 1.86 to 2.40 Å. One O lies 0.86 Å from a 3-fold site of O, with 1 O at 1.45 Å and 2 Hf at 2.15 to 2.16 Å. Those two atoms are 2.79 Å apart.", "energy_eV": {"HSE06": 12661.56}, "of_which_Kumagai_Oba_correction_eV": 0, "nearest_atoms": ["O 0.20 0.10 1.38", "Ti -0.20 -0.10 -1.38", "O 0.70 0.86 0.25", "O 0.94 1.23 -2.03", "O 1.35 -1.20 -0.95", "O -0.85 -1.55 -2.62", "O -1.69 0.88 -0.32", "O -1.35 0.88 -2.88", "Hf -0.69 2.06 1.46", "Hf 2.20 -0.60 0.94", "O -1.32 -1.75 -0.04", "O -0.03 1.52 3.46", "O 1.16 -2.25 1.60", "O -2.27 0.91 2.36", "O -1.73 -1.62 2.58", "O 2.85 0.89 2.34", "Hf -1.09 -0.14 4.00"], "next_state_found": {"method": "HSE06", "higher_by_eV": {"HSE06": 0.05}, "net_spin_μB": 0, "structure": "One O lies between the sites, with 1 O at 1.44 Å and 3 Hf at 2.09 to 2.75 Å. One Ti lies on a 7-fold site of Hf, with 7 O at 1.86 to 2.37 Å. Those two atoms are 2.85 Å apart."}}, {"method": "HSE06", "charge": -1, "stable_for_fermi_levels_eV": null, "net_spin_μB": 1, "structure": "One O lies between the sites, with 5 O at 2.04 to 2.63 Å and 3 Hf at 2.12 to 2.31 Å. One Ti lies on a 7-fold site of Hf, with 7 O at 1.85 to 2.51 Å. Those two atoms are 3.61 Å apart. Its largest moments, in μB, are 0.59 on O and 0.39 on O.", "energy_eV": {"HSE06": 12664.246}, "of_which_Kumagai_Oba_correction_eV": 0.157}, {"method": "HSE06", "charge": -2, "stable_for_fermi_levels_eV": [2.37, 4.08], "net_spin_μB": 0, "structure": "One O lies between the sites, with 3 Hf at 2.06 to 2.21 Å and 5 O at 2.36 to 2.60 Å. One O lies between the sites, with 4 Hf at 2.10 to 2.60 Å and 6 O at 2.36 to 2.65 Å. One Ti lies on a 7-fold site of Hf, with 7 O at 1.86 to 2.43 Å. A 3-fold site of O is empty, 1.39 Å from the O, 1.02 Å from the O and 4.85 Å from the Ti.", "energy_eV": {"HSE06": 12666.293}, "of_which_Kumagai_Oba_correction_eV": 0.443, "nearest_atoms": ["O 0.35 -0.91 -2.24", "O -0.42 0.30 -0.36", "Ti 0.13 1.02 3.61", "Hf -1.46 -1.31 -1.35", "O -0.96 -0.29 4.35", "O -0.55 0.29 2.02", "O -1.35 2.18 3.26", "Hf 0.98 1.03 -1.76", "O 0.87 2.53 4.90", "Hf 0.69 -0.97 0.99", "O 1.79 0.05 2.60", "O 1.35 0.06 5.16", "Hf 1.40 -1.02 -4.18", "O 0.51 0.80 -3.91", "O 1.33 2.66 2.28", "O -0.96 -2.10 0.55", "O 2.21 0.02 -0.07", "O -0.74 -3.17 -1.93", "O -2.94 0.07 -0.09", "Hf -2.07 1.44 1.28", "O 2.73 0.03 -2.68", "O 2.24 -2.57 -2.91", "O -0.62 2.26 -2.11", "O -0.24 -2.15 -4.61", "O 1.74 -2.60 -0.29", "O -2.41 0.06 -2.72"], "next_state_found": {"method": "HSE06", "higher_by_eV": {"HSE06": 0.17}, "net_spin_μB": 0, "structure": "One O lies between the sites, with 1 Ti at 1.82 Å, 2 Hf at 2.15 to 2.20 Å and 6 O at 2.28 to 2.70 Å. One Ti lies 0.70 Å from a 7-fold site of Hf, with 6 O at 1.82 to 2.70 Å. Those two atoms are 1.82 Å apart. Of the host's other atoms, these have drawn together: Hf–O from 3.73 to 2.88 Å."}}, {"method": "HSE06", "charge": -3, "stable_for_fermi_levels_eV": [4.08, 5.55], "net_spin_μB": 1, "structure": "One O lies between the sites, with 3 Hf at 2.05 to 2.19 Å and 5 O at 2.38 to 2.58 Å. One O lies between the sites, with 3 Hf at 2.07 to 2.60 Å, 1 Ti at 2.15 Å and 6 O at 2.35 to 2.66 Å. One Ti lies on a 7-fold site of Hf, with 7 O at 1.96 to 2.41 Å. A 3-fold site of O is empty, 1.42 Å from the O, 1.02 Å from the O and 2.17 Å from the Ti. Its largest moments, in μB, are 0.89 on Ti.", "energy_eV": {"HSE06": 12670.376}, "of_which_Kumagai_Oba_correction_eV": 0.955, "nearest_atoms": ["O 0.25 0.43 -1.59", "O -0.56 -0.81 0.28", "Ti 0.49 0.47 1.65", "Hf -1.53 0.79 -0.64", "Hf 0.85 -1.50 -1.05", "O -1.05 1.61 1.22", "O -0.71 -0.75 2.62", "O 2.06 -0.51 0.61", "O 1.22 2.00 3.01", "Hf 1.29 0.52 -3.52", "O 1.73 -0.54 3.25", "O 0.39 -1.30 -3.24", "O 1.66 2.15 0.36", "O -0.85 2.67 -1.26", "O -3.08 -0.57 0.59", "O 2.12 2.07 -2.26", "O 2.61 -0.53 -2.01", "Hf -2.19 -1.93 1.96", "O -0.73 -2.77 -1.43", "O -0.35 1.67 -3.95", "O -2.52 -0.54 -2.04", "O -1.15 -3.53 1.26"], "next_state_found": {"method": "HSE06", "higher_by_eV": {"HSE06": 0.48}, "net_spin_μB": 1, "structure": "One O lies between the sites, with 2 Hf at 2.05 to 2.13 Å, 1 Ti at 2.07 Å and 5 O at 2.35 to 2.53 Å. One Ti lies 0.50 Å from a 7-fold site of Hf, with 8 O at 2.01 to 2.71 Å. Those two atoms are 2.07 Å apart. Of the host's other atoms, these have drawn together: Hf–O from 3.73 to 2.74 Å. Its largest moments, in μB, are 0.89 on Ti."}}, {"method": "HSE06", "charge": -4, "stable_for_fermi_levels_eV": [5.55, 5.69], "net_spin_μB": 2, "structure": "One O lies between the sites, with 3 Hf at 2.05 to 2.21 Å and 5 O at 2.39 to 2.57 Å. One O lies between the sites, with 3 Hf at 2.06 to 2.49 Å, 1 Ti at 2.31 Å and 4 O at 2.39 to 2.58 Å. One Ti lies on a 7-fold site of Hf, with 7 O at 2.06 to 2.38 Å. A 3-fold site of O is empty, 1.40 Å from the O, 1.09 Å from the O and 2.23 Å from the Ti. Its largest moments, in μB, are 1.60 on Ti.", "energy_eV": {"HSE06": 12675.926}, "of_which_Kumagai_Oba_correction_eV": 1.625, "nearest_atoms": ["O 0.27 0.43 -1.56", "O -0.63 -0.88 0.25", "Ti 0.56 0.52 1.66", "Hf -1.52 0.78 -0.61", "Hf 0.84 -1.50 -1.05", "O -0.74 -0.74 2.63", "O -1.14 1.65 1.20", "O 1.21 2.08 3.06", "Hf 1.27 0.53 -3.52", "O 2.14 -0.55 0.52", "O 1.76 -0.55 3.29", "O 1.66 2.18 0.35", "O 0.36 -1.28 -3.24", "Hf -2.16 -1.88 1.93", "O -0.85 2.67 -1.29", "O -3.12 -0.54 0.58", "O 2.60 -0.50 -2.05", "O 2.10 2.09 -2.27", "O -0.73 -2.80 -1.47", "O -0.37 1.67 -3.94", "O -1.18 -3.53 1.26", "O -2.54 -0.52 -2.05"], "next_state_found": {"method": "HSE06", "higher_by_eV": {"HSE06": 0.56}, "net_spin_μB": 2, "structure": "One O lies between the sites, with 3 Hf at 2.02 to 2.87 Å, 1 Ti at 2.16 Å and 5 O at 2.42 to 2.61 Å. One O lies between the sites, with 3 Hf at 2.06 to 2.53 Å, 1 Ti at 2.18 Å and 5 O at 2.37 to 2.65 Å. One Ti lies 0.49 Å from a 7-fold site of Hf, with 7 O at 2.15 to 2.73 Å. A 3-fold site of O is empty, 1.43 Å from the O, 1.12 Å from the O and 1.58 Å from the Ti. Its largest moments, in μB, are 1.60 on Ti."}}, {"method": "HSE06", "charge": -6, "stable_for_fermi_levels_eV": null, "net_spin_μB": 0, "structure": "One O lies between the sites, with 3 Hf at 2.04 to 2.25 Å and 5 O at 2.40 to 2.58 Å. One Ti lies 0.53 Å from a 7-fold site of Hf, with 6 O at 2.02 to 2.43 Å and 1 Hf at 2.80 Å. One O lies between the sites, with 3 Hf at 2.05 to 2.31 Å and 4 O at 2.39 to 2.52 Å. A 3-fold site of O is empty, 1.33 Å from the O, 2.64 Å from the Ti and 1.22 Å from the O. Of the host's other atoms, these have drawn together: Hf–Hf from 3.91 to 3.28 Å.", "energy_eV": {"HSE06": 12689.476}, "of_which_Kumagai_Oba_correction_eV": 3.275}], "search": {"charges_tried": [-6, -5, -4, -3, -2, -1, 0, 1, 2], "r2SCAN_relaxations_in_the_small_cell": 623, "r2SCAN_relaxations_in_the_main_cell": 67, "HSE06_relaxations": 51}, "host_crystal": {"lattice": "relaxed in r²SCAN", "primitive_cell_Å": ["5.1140 0.0000 -0.0063", "0.0000 5.1815 0.0000", "-0.8642 0.0000 5.2243"], "atoms_Å": ["Hf 0.8923 0.2168 1.5230", "Hf 3.3574 4.9648 3.6950", "Hf 3.7896 2.8075 1.0828", "Hf 0.4602 2.3740 4.1351", "O -0.1845 3.8465 2.7241", "O 4.4343 1.3350 2.4938", "O 4.0022 1.2557 5.1060", "O 0.2476 3.9258 0.1120", "O 1.6318 0.8613 3.4243", "O 2.6180 4.3202 1.7937", "O 2.1859 3.4521 4.4058", "O 2.0639 1.7294 0.8121"], "static_permittivity_in_r2SCAN_xx_yy_zz": [19.8, 18.3, 15.0], "supercells": {"small": {"atoms": 96, "nearest_image_Å": 10.6}, "main": {"atoms": 144, "nearest_image_Å": 12.4, "matrix": [[-1, 2, -1], [1, 2, 1], [2, -1, -1]], "k_point": [0.23, -0.23, -0.208]}, "large": {"atoms": 288, "nearest_image_Å": 15.9}}}, "notes_on_the_results": {"notes_with_values_in_HSE06_unless_they_name_another_method": ["In HSE06 the host traps a hole by itself, 0.10 eV from the band's edge, so a further one that a defect holds no more than 0.05 eV deeper isn't counted."]}, "run_times": ["search of many r²SCAN relaxations, four at a time, in the small cell, 13 runs (96 to 97 atoms): 1,681 to 7,516 s each on 16 vCPUs (AMD EPYC).", "r²SCAN relaxation, in the main cell, 68 runs: 79 to 507 s each on 8 vCPUs (AMD EPYC, Intel Xeon).", "HSE06 band edges, in the primitive cell (12 atoms): 17 s on 32 vCPUs (AMD EPYC).", "r²SCAN band edges, in the primitive cell, 2 runs (12 atoms): 8 to 42 s each on 32 vCPUs (AMD EPYC).", "HSE06 relaxation, in the main cell, 52 runs: 7 to 44 s each on one H100.", "r²SCAN relaxation, in the large cell: 94 s on 32 vCPUs (AMD EPYC).", "r²SCAN relaxation, in the large cell, 6 runs: 7 to 14 s each on one H100.", "PBE0 relaxation, in the main cell, 7 runs: 6 to 17 s each on one H100.", "PBE0 band edges, in the primitive cell (12 atoms): 15 s on 32 vCPUs (AMD EPYC)."]}